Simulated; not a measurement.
{"formula": "RbPaGeO5", "space_group": "C2/c", "property": "band gap", "method": {"name": "HSE06, without phonons or spin–orbit coupling, but for the values that name the coupling", "program": "dft", "known_error": "In our three tests on gaps that end in an empty f level, HSE06 without spin–orbit coupling lay 0 to 1.1 eV above the measured optical gap."}, "notes": ["The change that spin–orbit coupling makes to the gap is from HSE06 made self-consistent with it.", "Coordinates of k are in the reciprocal axes of the conventional cell.", "The remaining notes are on the crystal's structure and ground state.", "Few compounds of Pa have been made, so a missing competing phase is likelier than usual."], "values": {"band_gap_eV": 5.22, "gap_type": "direct", "valence_top_at": "zone-boundary point k = (0.5, 0.5, 0)", "conduction_bottom_at": "zone-boundary point k = (0.5, 0.5, 0)", "least_direct_gap_eV": 5.22, "band_gap_with_spin_orbit_eV": 4.87, "least_direct_gap_with_spin_orbit_eV": 4.87}, "structure": {"cell": {"a": 7.477, "b": 9.88, "c": 8.087, "beta": 115.4}, "sites": [["Rb", "4e", 0, 0.3344, 0.25], ["Pa", "4a", 0, 0, 0], ["Ge", "4e", 0, 0.6886, 0.25], ["O", "4e", 0, 0.0604, 0.25], ["O", "8f", 0.0805, 0.2062, 0.6181], ["O", "8f", 0.1945, 0.4189, 0.8908]], "relaxed_in": "r²SCAN", "starting_structure": "a calculated one from the Alexandria database"}, "ground_state": {"method": "r²SCAN", "program": "dft", "energy_above_hull_meV_per_atom": 17, "band_gap_eV": 3.6, "band_gap_with_spin_orbit_eV": 3.28, "magnetic_order": "none"}, "notes_on_the_results": {"notes": ["The valence bands are as high at the zone-boundary point k = (0, 1, 0), to within 0.01 eV."]}, "run_times": {"this_property": ["HSE06 single point with band energies, 2 runs (16 atoms): 63 s (18 k-points, bands at 3 k-points) and 95 s (3×3×3 k-mesh, bands at 8 k-points) on 16 vCPUs (Intel Xeon).", "HSE06+SOC single point with band energies (16 atoms, 18 k-points, bands at 3 k-points): 7.3 min on 16 vCPUs (Intel Xeon).", "Together these used 2.6 vCPU-hours."]}}